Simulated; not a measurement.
{"formula": "Eu3WO6(BO3)", "space_group": "P6_3", "property": "band gap", "method": {"name": "HSE06, without phonons or spin–orbit coupling", "program": "dft", "known_error": "We have no test on trivalent europium, whose empty 4f level may set the gap, and in our tests on three chalcogenides of divalent europium, whose gaps start from 4f levels, HSE06 was 1 to 1.5 eV narrower than the measured gap."}, "notes": ["The least direct gap is taken within one spin.", "Spin–orbit coupling, which is left out, splits a partly filled f shell, and may change this gap markedly.", "The remaining notes are on the crystal's structure and ground state.", "r²SCAN puts Eu's filled 4f levels too high, which narrows the gap of a compound of divalent Eu or closes it, and its volume can be 5% too small. It also binds trivalent Eu too weakly, by about 0.6 eV for each Eu atom beyond its usual error, in our test against measurement.", "r²SCAN can choose the wrong magnetic order, or give one to a crystal that really has none."], "caution": "The crystal's structure or ground state is in some doubt; see the notes after the results.", "values": {"band_gap_eV": 3.24, "gap_type": "indirect, but nearly direct", "valence_top_at": "Γ", "conduction_bottom_at": "K", "least_direct_gap_eV": 3.25, "least_direct_gap_at": "Γ", "band_gap_with_spin_orbit_eV": null}, "structure": {"cell": {"a": 8.576, "c": 5.391}, "sites": [["Eu", "6c", 0.087, 0.365, 0], ["W", "2b", "1/3", "2/3", 0.5245], ["B", "2a", 0, 0, 0.1513], ["O", "6c", 0.0494, 0.1793, 0.6441], ["O", "6c", 0.1431, 0.6293, 0.7533], ["O", "6c", 0.176, 0.693, 0.3026]], "relaxed_in": "r²SCAN", "starting_structure": "a calculated one from the Materials Project"}, "ground_state": {"method": "r²SCAN", "program": "dft", "energy_above_hull_meV_per_atom": 14, "band_gap_eV": 0.44, "band_gap_with_spin_orbit_eV": 0.42, "magnetic_order": "ferromagnetic", "kind_of_order_is_decided_in_this_method": false}, "notes_on_the_results": {"notes": ["Both edges belong to the majority spin.", "HSE06 with spin–orbit coupling isn't set up here for magnets. The change that the coupling makes in r²SCAN would leave a gap of 3.22 eV, but what it does to this partly filled shell there needn't hold in HSE06.", "The remaining notes are on the crystal's structure and ground state.", "Its Eu has a moment of about 6 μB, which marks it as trivalent, or nearly so. The real trivalent ion has no moment in its ground state, since its orbital moment, which is left out here, cancels its spin. r²SCAN also puts its one empty majority-spin 4f level at or just above the Fermi level, which closes any real gap or makes it far too narrow.", "The magnetic order is undecided, since the lowest states are too close to rank with confidence."]}, "run_times": {"this_property": ["HSE06 single point with band energies (28 atoms, 36 k-points, bands at 3 k-points, spin-polarised): 3.4 min on 16 vCPUs (AMD EPYC)."]}}